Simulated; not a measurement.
{"formula": "KAuTe", "space_group": "P6_3/mmc", "property": "a calculation that gave no result", "of": {"calculation": "the Boltzmann equation for a metal", "settings": {"spin-orbit": true, "functional": "PBEsol"}}, "method": {"name": "An attempt at harmonic phonons and their coupling to the electrons by linear response in PBEsol, with spin–orbit coupling, and then at the Boltzmann equation", "program": "dft"}, "caution": "The crystal's structure or ground state is in some doubt; see the notes after the results.", "structure": {"cell": {"a": 4.696, "c": 9.538}, "sites": [["K", "2a", 0, 0, 0], ["Au", "2c", "1/3", "2/3", 0.25], ["Te", "2d", "1/3", "2/3", 0.75]], "relaxed_in": "r²SCAN+rVV10", "starting_structure": "a measured one from the Crystallography Open Database"}, "ground_state": {"method": "r²SCAN+rVV10", "program": "dft", "energy_above_hull_meV_per_atom": 0, "magnetic_order": "none"}, "notes_on_the_results": {"notes": ["No value is given. The calculation couldn't be completed. There were 2 runs, in which the phonons' mesh, the k-points and the Fermi surface's mesh stood for supercells of the following widths. At 14, 28 and 84 Å, the run couldn't be completed. At 19, 37 and 93 Å, the same happened. For the linear response, the crystal was first relaxed again in PBEsol, where its volume is 1.1% larger and its cell's proportions change by 3%. The second relaxation and the linear response have no dispersion forces. The second relaxation has no spin–orbit coupling.", "The remaining notes are on the crystal's structure and ground state.", "The ground state's bands, in r²SCAN+rVV10, touch or overlap only slightly, and that functional can close a real gap."]}, "run_times": {"this_calculation": ["PBEsol single point, 3 runs (6 atoms): from 5 s (75 k-points) to 11 s (605 k-points) on 4 vCPUs (Intel Xeon), summing to 24 s.", "PBEsol relaxation (6 atoms, 108 k-points, 5 steps): 8 s on 4 vCPUs (Intel Xeon).", "PBEsol+SOC DFPT electron–phonon coupling with its ground state, Boltzmann resistivity and Eliashberg equations, stopped by an error, 2 runs (6 atoms): 66 min (144 k-points, 18-point q-mesh) and 91 min (256 k-points, 32-point q-mesh) on 60 vCPUs (Intel Xeon).", "Together these used 157 vCPU-hours."]}}